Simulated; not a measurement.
{"formula": "C24H16Cl4Cu2FeN8", "space_group": "P-1", "property": "effective masses", "method": {"name": "r²SCAN+rVV10 without spin–orbit coupling or phonons, as the bare bands' conductivity masses, averaged over each edge's carriers at 300 K", "program": "The DFT code and BoltzTraP2 26.3.1"}, "notes": ["A carrier's mass is the harmonic mean over directions.", "The distance to the next band is the least at one k-point, among the states within 0.1 eV of the edge.", "A density-of-states mass gives the effective density of states at 300 K, and can lie under the conductivity mass where a band isn't parabolic.", "Values are capped at 50 mₑ. A heavier mass is only rough, and the interpolation's noise can make it far too light.", "Coordinates of k are in the reciprocal axes of the conventional cell.", "The remaining notes are on the crystal's structure and ground state.", "r²SCAN+rVV10 puts Cu's and Ag's filled d levels too high, so such a compound's gap is typically 0.6 to 1.1 eV too narrow, and can close."], "caution": "Some of these results are doubtful; see the notes after them.", "structure": {"cell": {"a": 7.585, "b": 8.183, "c": 10.012, "alpha": 92.59, "beta": 90.1, "gamma": 87.82}, "sites": [["Cu", "2i", 0.4836, 0.2939, 0.8181], ["Fe", "1a", 0, 0, 0], ["C", "2i", 0.023, 0.4548, 0.2158], ["C", "2i", 0.0052, 0.6696, 0.8792], ["C", "2i", 0.0555, 0.1313, 0.2723], ["C", "2i", 0.0744, 0.4152, 0.3437], ["C", "2i", 0.0881, 0.2507, 0.3713], ["C", "2i", 0.2754, 0.1882, 0.853], ["C", "2i", 0.3029, 0.8036, 0.1268], ["C", "2i", 0.407, 0.7305, 0.6123], ["C", "2i", 0.4101, 0.5692, 0.6492], ["C", "2i", 0.466, 0.3566, 0.1479], ["C", "2i", 0.4641, 0.8532, 0.7002], ["C", "2i", 0.4728, 0.1925, 0.1764], ["N", "2i", 0.0136, 0.1709, 0.1472], ["N", "2i", 0.1651, 0.1152, 0.902], ["N", "2i", 0.1866, 0.878, 0.079], ["N", "2i", 0.4749, 0.5258, 0.7676], ["H", "2i", -0.0062, 0.4182, 0.8095], ["H", "2i", 0.0433, 0.6443, 0.9803], ["H", "2i", 0.067, 0.0025, 0.2917], ["H", "2i", 0.1038, 0.5095, 0.4187], ["H", "2i", 0.3607, 0.4726, 0.5834], ["H", "2i", 0.4101, 0.3966, 0.0544], ["H", "2i", 0.4265, 0.1021, 0.1036], ["H", "2i", 0.46, 0.9799, 0.6732], ["Cl", "2i", 0.1516, 0.1938, 0.5294], ["Cl", "2i", 0.3339, 0.7747, 0.4533]], "relaxed_in": "r²SCAN+rVV10", "starting_structure": "a measured one from the Crystallography Open Database"}, "values": {"electron_mass_mₑ": 5.5, "electron_masses_by_direction_mₑ": {"at 22° from [1−1−1]": 2.9, "at 18° from [110]": 8.9, "at 19° from [1−11]": 12}, "electron_density_of_states_mass_mₑ": 5.0, "effective_density_of_conduction_states_at_300_K_per_cm3": 2.8e+20, "conduction_bottom_at": "zone-boundary point k = (0, 0, 0.5)", "distance_to_the_next_conduction_band_eV": 0.03, "hole_mass_mₑ": "over 50", "hole_masses_by_direction_mₑ": {"at 19° from [110]": "over 50", "at 12° from [1−11]": "over 50", "at 12° from [011]": "over 50"}, "hole_density_of_states_mass_mₑ": 20, "effective_density_of_valence_states_at_300_K_per_cm3": 2.2e+21, "valence_top_at": "near k = (−0.33, 0.2, 0.13)", "distance_to_the_next_valence_band_eV": 0.25}, "ground_state": {"method": "r²SCAN+rVV10", "program": "dft", "energy_above_hull_meV_per_atom": 336, "magnetic_order": "none"}, "notes_on_the_results": {"notes": ["Holes, whose edge lies at a point near k = (−0.33, 0.2, 0.13): 80 mₑ at 19° from [110], 150 at 12° from [1−11] and 540 at 12° from [011], with a harmonic mean of 140. Their density-of-states mass, with all bands and valleys, is 19.6 mₑ. At the edge's own wavevector, the next band lies 0.28 eV lower. Among the states within 0.1 eV of the edge, that vertical distance falls to about 0.25 eV.", "HSE06 puts the valence top at zone-boundary point k = (0.5, 0.5, −0.5), so the holes' masses may differ from these.", "The gap of these bands, 1.77 eV, is well under HSE06's with spin–orbit coupling, 3.05, but HSE06 can overstate the gaps of such compounds, so either may be the nearer.", "The remaining notes are on the crystal's structure and ground state.", "Its volume ends 12% smaller and its cell's a ends 8% shorter than in the measured structure from which it began. The calculation leaves out thermal and zero-point expansion.", "An atom of Fe has a shortest bond of 1.89 Å, against 2.14 in the starting structure. So it may have ended in a lower spin state than the real crystal's, and then the structure, moments and gap aren't the real one's."], "on_the_method": {"known_error": "We have no test on bands as narrow as its electrons' and holes', whose masses depend strongly on the functional, and whose real carriers often hop as small polarons."}}, "run_times": {"this_property": ["r²SCAN+rVV10 single point with band energies, 6 runs (55 atoms, 20 k-points): from 13 s (bands at 1 k-point) to 88 s (bands at 320 k-points) on 16 vCPUs (AMD EPYC), summing to 5.5 min.", "BoltzTraP2, band interpolation and Boltzmann transport (55 atoms, 7 bands, 507 irreducible k-points): 6 s on 4 vCPUs (AMD EPYC).", "Together these used 89 vCPU-minutes."]}}